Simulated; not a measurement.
{"formula": "ZnScInS4", "space_group": "Imma", "property": "infrared spectrum", "method": {"name": "r²SCAN, from the harmonic vibrations at Γ and the Born charges", "program": "dft", "known_error": "In our tests of r²SCAN on 200 measured infrared and Raman lines of 41 crystals, half of the frequencies were within 1.6% and nine in ten within 7%, soft ones worst, but no intensity was compared with a measurement."}, "notes": ["By symmetry, the optical modes are 5Ag + 2B1g + 4B2g + 4B3g, seen in Raman spectra alone; 8B1u + 6B2u + 6B3u, seen in infrared spectra alone; and 4Au, seen in neither.", "Only a few kinds of bond are examined in naming a mode's motion, so it may also stretch others.", "The lines are at their harmonic, transverse frequencies. Stability away from Γ wasn't calculated. Intensities are areas, averaged over directions and for a mole of the formula as it's written. A relative one has the largest as 100, and is null where symmetry forbids the line. Brackets give the direction of the field that is absorbed. Only the main shares of the kinetic energy are given.", "The remaining notes are on the crystal's structure and ground state.", "The gap in r²SCAN is typically 20 to 30% too narrow, by our tests."], "values": {"infrared_active_lines": 20, "strongest_line_cm-1": 231, "its_intensity_km_per_mol": 1116, "total_intensity_km_per_mol": 3754, "highest_polar_longitudinal_frequency_cm-1": 386, "lines": [{"frequency_cm-1": 55, "symmetry": "B2u (∥ b)", "relative_intensity": 0, "raman_active": false, "kinetic_energy": "In 76%"}, {"frequency_cm-1": 63, "symmetry": "Au", "relative_intensity": null, "raman_active": false, "kinetic_energy": "In 83%"}, {"frequency_cm-1": 79, "symmetry": "B2u (∥ b)", "relative_intensity": 0, "raman_active": false, "kinetic_energy": "In 41%, Zn 37%, S 16%"}, {"frequency_cm-1": 82, "symmetry": "B3u (∥ a)", "relative_intensity": 0, "raman_active": false, "kinetic_energy": "Sc 43%, S 30%, In 28%"}, {"frequency_cm-1": 96, "symmetry": "B3u (∥ a)", "relative_intensity": 0, "raman_active": false, "kinetic_energy": "Zn 45%, Sc 32%, S 23%"}, {"frequency_cm-1": 97, "symmetry": "B1u (∥ c)", "relative_intensity": 0, "raman_active": false, "kinetic_energy": "In 49%, Zn 21%, S 18%"}, {"frequency_cm-1": 99, "symmetry": "B1u (∥ c)", "relative_intensity": 0, "raman_active": false, "kinetic_energy": "In 47%, Zn 24%, Sc 20%"}, {"frequency_cm-1": 123, "symmetry": "Au", "relative_intensity": null, "raman_active": false, "kinetic_energy": "Sc 69%, S 25%"}, {"frequency_cm-1": 124, "symmetry": "B2g", "relative_intensity": null, "raman_active": true, "kinetic_energy": "Zn 91%"}, {"frequency_cm-1": 127, "symmetry": "Ag", "relative_intensity": null, "raman_active": true, "kinetic_energy": "Zn 88%"}, {"frequency_cm-1": 129, "symmetry": "B3g", "relative_intensity": null, "raman_active": true, "kinetic_energy": "Zn 87%"}, {"frequency_cm-1": 178, "symmetry": "B3g", "relative_intensity": null, "raman_active": true, "kinetic_energy": "S 98%"}, {"frequency_cm-1": 188, "symmetry": "Ag", "relative_intensity": null, "raman_active": true, "kinetic_energy": "S 98%"}, {"frequency_cm-1": 190, "symmetry": "B1g", "relative_intensity": null, "raman_active": true, "kinetic_energy": "S 100%"}, {"frequency_cm-1": 197, "symmetry": "B2g", "relative_intensity": null, "raman_active": true, "kinetic_energy": "S 99%"}, {"frequency_cm-1": 199, "symmetry": "B1u (∥ c)", "relative_intensity": 41, "raman_active": false, "kinetic_energy": "In 45%, S 33%, Zn 21%"}, {"frequency_cm-1": 201, "symmetry": "B3u (∥ a)", "relative_intensity": 4, "raman_active": false, "kinetic_energy": "Zn 31%, S 25%, In 24%"}, {"frequency_cm-1": 201, "symmetry": "B2u (∥ b)", "relative_intensity": 28, "raman_active": false, "kinetic_energy": "S 49%, In 27%, Zn 21%"}, {"frequency_cm-1": 206, "symmetry": "B1g", "relative_intensity": null, "raman_active": true, "kinetic_energy": "S 100%"}, {"frequency_cm-1": 221, "symmetry": "B1u (∥ c)", "relative_intensity": 16, "raman_active": false, "kinetic_energy": "S 53%, Sc 27%"}, {"frequency_cm-1": 230, "symmetry": "B2u (∥ b)", "relative_intensity": 24, "raman_active": false, "kinetic_energy": "S 78%, In 15%"}, {"frequency_cm-1": 231, "symmetry": "B3u (∥ a)", "relative_intensity": 100, "raman_active": false, "kinetic_energy": "S 56%, Sc 33%"}, {"frequency_cm-1": 235, "symmetry": "B2u (∥ b)", "relative_intensity": 6, "raman_active": false, "kinetic_energy": "S 52%, Sc 26%, Zn 18%"}, {"frequency_cm-1": 240, "symmetry": "B3u (∥ a)", "relative_intensity": 9, "raman_active": false, "kinetic_energy": "S 64%, Sc 33%"}, {"frequency_cm-1": 246, "symmetry": "Au", "relative_intensity": null, "raman_active": false, "kinetic_energy": "S 76%, Sc 17%"}, {"frequency_cm-1": 248, "symmetry": "B2g", "relative_intensity": null, "raman_active": true, "kinetic_energy": "S 94%"}, {"frequency_cm-1": 251, "symmetry": "Ag", "relative_intensity": null, "raman_active": true, "kinetic_energy": "S 93%"}, {"frequency_cm-1": 254, "symmetry": "B1u (∥ c)", "relative_intensity": 24, "raman_active": false, "kinetic_energy": "Sc 57%, S 33%"}, {"frequency_cm-1": 262, "symmetry": "B3g", "relative_intensity": null, "raman_active": true, "kinetic_energy": "S 94%"}, {"frequency_cm-1": 280, "symmetry": "B1u (∥ c)", "relative_intensity": 3, "raman_active": false, "kinetic_energy": "S 83%"}, {"frequency_cm-1": 282, "symmetry": "Au", "relative_intensity": null, "raman_active": false, "kinetic_energy": "S 85%"}, {"frequency_cm-1": 305, "symmetry": "B3g", "relative_intensity": null, "raman_active": true, "kinetic_energy": "S 95%", "motion": "stretches Zn–S"}, {"frequency_cm-1": 309, "symmetry": "Ag", "relative_intensity": null, "raman_active": true, "kinetic_energy": "S 96%", "motion": "stretches Zn–S"}, {"frequency_cm-1": 309, "symmetry": "B2g", "relative_intensity": null, "raman_active": true, "kinetic_energy": "S 98%"}, {"frequency_cm-1": 317, "symmetry": "B3u (∥ a)", "relative_intensity": 8, "raman_active": false, "kinetic_energy": "S 66%, Sc 27%"}, {"frequency_cm-1": 326, "symmetry": "B1u (∥ c)", "relative_intensity": 27, "raman_active": false, "kinetic_energy": "S 59%, Sc 36%"}, {"frequency_cm-1": 332, "symmetry": "B2u (∥ b)", "relative_intensity": 46, "raman_active": false, "kinetic_energy": "S 53%, Sc 43%"}, {"frequency_cm-1": 361, "symmetry": "Ag", "relative_intensity": null, "raman_active": true, "kinetic_energy": "S 100%", "motion": "stretches Zn–S"}, {"frequency_cm-1": 363, "symmetry": "B1u (∥ c)", "relative_intensity": 0, "raman_active": false, "kinetic_energy": "S 76%, Sc 21%", "motion": "stretches Zn–S"}]}, "structure": {"cell": {"a": 7.419, "b": 7.496, "c": 10.636}, "sites": [["Zn", "4e", 0, 0.25, 0.6273], ["Sc", "4c", 0.25, 0.25, 0.25], ["In", "4a", 0, 0, 0], ["S", "8h", 0, 0.0109, 0.2492], ["S", "8i", 0.2438, 0.25, 0.0062]], "relaxed_in": "r²SCAN", "starting_structure": "a calculated one from the Alexandria database"}, "ground_state": {"method": "r²SCAN", "program": "dft", "energy_above_hull_meV_per_atom": 20, "magnetic_order": "none"}, "notes_on_the_results": {"notes": ["The Born charges, as means over directions and each element's atoms, are 2.52 for Zn, 3.75 for Sc, 3.45 for In and −2.43 for S. A line's dipole needn't follow from the mean Born charges, since their principal values run from 3.15 to 4.66 for Sc, from 2.96 to 4.32 for In and from −2.95 to −1.98 for S."]}, "run_times": {"this_property": ["r²SCAN DFPT Γ-point phonons, permittivity and Born charges with their ground state (14 atoms, 48 k-points, 5×5×5 k-mesh for the density and further k-points of its own for the field's response): 70 s on 16 vCPUs (Intel Xeon)."]}}